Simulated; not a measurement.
{"formula": "AuVI6", "space_group": "C2/m", "property": "Bader charges", "method": {"name": "r²SCAN+U+rVV10 (U = 1 eV on V), with Bader's analysis of the density", "program": "our DFT code", "known_error": "In our tests on over 100 crystals, our DFT code's and VASP's mean charges of an element differed by 0.01 e in the median, and by about 0.3 e at most, in perchlorates, where our DFT code's match a calculation with all the electrons."}, "notes": ["Sites are numbered by element in the order of the structure's list, and are given only where an element's atoms differ by 0.05 e or more.", "A Bader charge is not an oxidation state: in a salt it's usually smaller, and in an alloy it also counts how the atoms share the space.", "Our own script averages the atoms' charges, and gives any maximum of the density on a bond between two like atoms of a non-metal or metalloid to those atoms.", "Electrons between the atoms, as in an electride, count as an atom's unless the density has a maximum there.", "The values leave out spin–orbit coupling.", "The remaining notes are on the crystal's structure and ground state.", "r²SCAN+U+rVV10 can choose the wrong magnetic order, or give one to a crystal that really has none."], "caution": "The crystal's structure or ground state is in some doubt; see the notes after the results.", "values": {"mean_charges_e": {"Au": 0.16, "V": 1.4, "I": -0.26}, "charges_of_unlike_sites_e": {"I1": -0.42, "I2": -0.18}, "mean_basin_volumes_Å3": {"Au": 22.9, "V": 11.7, "I": 41.5}}, "structure": {"cell": {"a": 7.332, "b": 11.469, "c": 7.912, "beta": 121.61}, "sites": [["Au", "2a", 0, 0, 0], ["V", "2c", 0, 0, 0.5], ["I", "4i", 0.4324, 0, 0.7174], ["I", "8j", 0.0072, 0.1657, 0.2424]], "relaxed_in": "r²SCAN+U+rVV10 (U = 1 eV on V)", "starting_structure": "a calculated one from the Alexandria database"}, "ground_state": {"method": "r²SCAN+U+rVV10", "program": "our DFT code", "energy_above_hull_meV_per_atom": 59, "magnetic_order": "antiferromagnetic", "kind_of_order_is_decided_in_this_method": false}, "notes_on_the_results": {"notes": ["The remaining notes are on the crystal's structure and ground state.", "The magnetic order is undecided, since the lowest states are too close to rank with confidence.", "The crystal comes out as a metal with its U, which suits insulators: a U favours moments, and an order of charges or orbitals that would open a gap can be missed."]}, "run_times": {"this_property": ["Our DFT code, r²SCAN+U+rVV10 single point with Bader charges (16 atoms, 180 k-points, spin-polarised): 4.2 min on 16 vCPUs (Intel Xeon)."]}}